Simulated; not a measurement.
{"formula": "ScPt2Au", "space_group": "I4/mmm", "property": "relaxed structure and formation energy", "method": {"name": "r²SCAN", "program": "our DFT code", "known_error": "On alloys and other crystals with few anions or none in our tests, it missed measured formation enthalpies by 0.05 eV per atom and volumes by 1.5% on average. Its competing phases and elements may have used any of our builds. Put on one zero, their energies agreed within 0.13 meV per atom in nine of ten, but about one magnetic run in fifty ended in another state."}, "notes": ["A learned potential took the relaxation's first steps, and DFT finished it. No distortion of lower symmetry was looked for, except any that an order of spins or orbitals brings, so the crystal may be unstable against one.", "The values with spin–orbit coupling rest on a further run, with no atom moved. All the others leave it out. In our tests on six compounds, our DFT code and VASP differed by 0.01 eV per atom on average in the coupling's effect on the formation energy.", "The hull is built from a list of measured and predicted phases of these elements, in the same method. Most of those were relaxed by a learned potential and then loosely by DFT, which in a few left the potential's cell as it was.", "In our tests the cohesive energies of 22 transition metals missed by 0.4 eV per atom on average, and a compound carries its elements' errors in proportion.", "The states at the Fermi level are averaged over about 0.1 eV.", "The formation energy is relative to hcp Sc (ferromagnetic in r²SCAN, unlike the real metal; the moments lower that metal by about 40 meV per Sc atom), fcc Pt and fcc Au."], "values": {"formation_energy_eV_per_atom": -0.932, "energy_above_hull_meV_per_atom": 57, "cohesive_energy_eV_per_atom": 5.63, "band_gap_eV": 0.0, "states_at_fermi_level_per_eV_per_atom": 0.33, "unenhanced_sommerfeld_coefficient_mJ_per_K2_per_mol_of_atoms": 0.79, "density_g_per_cm3": 15.89, "volume_Å3_per_atom": 16.52, "magnetic_order": "none", "formation_energy_with_spin_orbit_eV_per_atom": -0.912, "band_gap_with_spin_orbit_eV": 0.0, "states_at_fermi_level_with_spin_orbit_per_eV_per_atom": 0.34, "dimensions_of_bonding": 3, "is_polar": false, "nearest_neighbours_Å": {"Pt–Au": 2.85, "Sc–Pt": 2.85}, "neighbours": {"Sc": "8 Pt at 2.85 Å and 4 Au at 2.87 Å [cuboctahedron]", "Pt": "4 Sc at 2.85 Å, 4 Au at 2.85 Å and 4 Pt at 2.87 Å [cuboctahedron]", "Au": "8 Pt at 2.85 Å and 4 Sc at 2.87 Å [cuboctahedron]"}, "lowest_mixture_of_other_formulas": [{"formula": "Sc2Pt5Au", "space_group": "Pbam", "share_of_atoms": 0.8, "formation_energy_eV_per_atom": -1.063, "structure_is_by_analogy": true}, {"formula": "ScAu4", "space_group": "I4/m", "share_of_atoms": 0.125, "formation_energy_eV_per_atom": -0.582, "structure_is_from": "the Materials Project"}, {"formula": "ScAu2", "space_group": "I4/mmm", "share_of_atoms": 0.075, "formation_energy_eV_per_atom": -0.874, "structure_is_from": "the Materials Project"}], "energy_above_that_mixture_meV_per_atom": 57}, "structure": {"cell": {"a": 4.06, "c": 8.014}, "sites": [["Sc", "2a", 0, 0, 0], ["Pt", "4d", 0, 0.5, 0.25], ["Au", "2b", 0, 0, 0.5]], "relaxed_in": "r²SCAN", "before_relaxation": {"source": "a calculated one from the Alexandria database", "space_group": "I4/mmm", "cell": {"a": 4.103, "c": 8.044}, "sites": [["Sc", "2a", 0, 0, 0], ["Pt", "4d", 0, 0.5, 0.25], ["Au", "2b", 0, 0, 0.5]]}}, "notes_on_the_results": {"notes": ["Another structure of this formula, one from Alexandria in space group P4/mmm, lies 52 meV per atom below the crystal. That structure has a formation energy of −0.983 eV per atom and 16.3 Å³ per atom, and is listed with 4 atoms in its primitive cell. On its own mesh of k-points, that structure's gap is zero in r²SCAN.", "No lower state came from starting with parallel spins."]}, "run_times": {"relaxation_and_ground_state": ["The learned potential PET-MAD, first guess at the structure, which DFT may not use (4 atoms): 12 s on 4 vCPUs (Intel Xeon).", "Our DFT code, r²SCAN single point, 4 runs (4 atoms): from 5 s (128 k-points, spin-polarised) to 10 s (432 k-points, spin-polarised, light settings) on 4 vCPUs, summing to 27 s.", "Our DFT code, r²SCAN relaxation (4 atoms, 600 k-points, 4 steps): 9 s on 4 vCPUs (Intel Xeon).", "Our DFT code, r²SCAN relaxation (4 atoms, 3,456 k-points, 4 steps): 11 s on 16 vCPUs (AMD EPYC).", "Our DFT code, r²SCAN single point with band energies (4 atoms, 800 k-points, bands at 278 k-points): 16 s on 4 vCPUs (Intel Xeon).", "Our DFT code, r²SCAN single point with density of states (4 atoms, 2,025 k-points): 16 s on 4 vCPUs (Intel Xeon).", "Our DFT code, r²SCAN+SOC single point with density of states (4 atoms, 2,025 k-points): 11 s on 16 vCPUs (Intel Xeon).", "Together these used 11 vCPU-minutes."]}}